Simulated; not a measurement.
{"material": "amorphous Si₈₃Ca₁₇ oxynitride with 5% N", "nominal_atomic_percent": {"Ca": 6.1, "N": 3.2, "O": 60.89, "Si": 29.8}, "how_its_cells_were_made": "The learned potential PET-MAD-S 1.6 cooled 6 melts of about 100 atoms (starting temperature 4100 to 4400 K) at 90 to 96 K/ps, with its pressure corrected to DFT's, to 45% of their starting temperature, and then to 300 K in a few ps. VASP, in r²SCAN+rVV10 without spin, then relaxed each glass's atoms and volume at 0 K. Springs kept the hot anions from pairing. So fast a quench leaves more disorder than a real glass has, and the composition may really crystallise or unmix.", "cell": "Number 4 of 6. One cell's values scatter about the glass's.", "atoms_in_the_cell": {"Ca": 6, "N": 2, "O": 61, "Si": 29}, "structure": {"method": "A learned potential's quench, last relaxed in r²SCAN+rVV10 by our DFT code.", "cubic_cell_side_angstrom": 11.21, "positions_angstrom": {"Ca": [[8.84, 4.02, 8.83], [1.48, 3.4, 7.76], [5.46, 8.84, 10.43], [9.79, 8.6, 10.85], [0.65, 6.99, 2.56], [4.09, 8.94, 7.61]], "N": [[6.51, 1.34, 4.17], [0.59, 4.98, 1.2]], "O": [[6.41, 1.22, 9.9], [8.83, 5.5, 3.06], [10.23, 0.31, 7.02], [3.21, 8.85, 9.91], [10.64, 0.79, 9.54], [1.78, 2.56, 0.6], [9.08, 4.91, 0.49], [5.65, 10.25, 8.75], [2.71, 3.98, 2.63], [7.35, 6.79, 1.38], [8.51, 9.67, 1.07], [10.48, 9.58, 8.69], [8.57, 1.81, 5.74], [7.92, 5.87, 7.37], [8.24, 11.04, 8.72], [4.14, 0.78, 2.86], [3.72, 5.3, 4.54], [8.61, 8.0, 8.45], [8.68, 8.93, 3.75], [6.59, 3.4, 0.13], [7.12, 3.51, 7.6], [2.57, 2.32, 9.25], [0.81, 9.8, 0.01], [1.91, 11.21, 1.9], [2.39, 8.1, 1.18], [7.3, 8.06, 6.1], [6.42, 0.92, 7.08], [10.28, 4.08, 4.58], [7.7, 4.38, 5.1], [1.66, 3.7, 5.05], [5.99, 7.57, 8.48], [10.8, 9.9, 2.35], [4.22, 7.57, 5.57], [4.14, 10.04, 1.14], [11.19, 1.75, 5.23], [3.58, 8.96, 3.49], [7.05, 1.17, 1.41], [8.69, 1.99, 10.76], [10.78, 0.85, 0.86], [9.95, 7.21, 1.34], [8.8, 0.24, 3.09], [4.07, 2.7, 4.62], [1.72, 5.41, 8.54], [10.34, 2.96, 7.46], [9.75, 8.82, 6.17], [0.92, 7.52, 10.21], [5.68, 5.46, 6.2], [8.45, 2.88, 2.99], [10.58, 5.61, 9.82], [3.75, 1.08, 0.16], [4.02, 3.62, 11.16], [7.73, 10.54, 5.57], [5.87, 6.54, 3.7], [2.66, 9.47, 6.04], [5.33, 3.01, 2.37], [5.23, 5.34, 1.38], [5.03, 7.83, 1.51], [10.77, 3.22, 10.55], [11.1, 7.19, 7.82], [1.7, 7.44, 4.38], [0.51, 2.73, 2.83]], "Si": [[9.12, 9.95, 2.51], [7.72, 1.42, 2.89], [10.28, 1.7, 10.8], [3.01, 2.41, 10.74], [10.05, 1.79, 6.4], [8.78, 4.16, 3.95], [7.06, 4.68, 6.57], [4.93, 6.24, 5.01], [0.48, 10.78, 1.31], [8.82, 6.12, 1.58], [3.46, 0.27, 1.51], [9.84, 11.08, 8.49], [3.06, 3.91, 4.2], [1.38, 3.61, 1.74], [7.25, 0.87, 5.68], [7.14, 1.89, 11.17], [6.64, 0.26, 8.58], [2.85, 8.39, 4.91], [8.35, 9.08, 5.35], [5.02, 1.93, 3.55], [5.91, 6.58, 2.09], [0.62, 6.38, 9.04], [1.94, 8.61, 10.83], [5.25, 3.8, 0.96], [10.02, 8.36, 7.68], [7.31, 7.38, 7.62], [10.67, 4.73, 0.03], [0.3, 3.06, 4.38], [3.74, 8.7, 1.95]]}}, "density": {"method": "The volume that VASP's r²SCAN+rVV10 gave after the learned potential's quench.", "known_error": "It was 4% from the measured density (root mean square) in 45 oxide glasses and dense films.", "g_per_cm3": 2.43}, "thermal_conductivity": {"method": "Calculated by the harmonic theory of Allen and Feldman, in r²SCAN+rVV10 without spin, by our plane-wave PAW DFT code. That relaxed the cell's atoms again at its volume, to 0.003 eV/Å, and found its force constants by perturbation theory, at 500 eV and Γ. They were interpolated to 4×4×4 wavevectors, with the long-ranged forces of the Born charges. A mode's diffusivity sums its couplings to the others by the heat flux, and we gave that sum's delta function a Gaussian's standard deviation of 1.5 meV, which is four spacings of the lower half of the modes. The modes have Bose–Einstein statistics, and the structure is frozen at every temperature. Anharmonicity, the long free paths of sound waves, any electrons' heat and a film's interfaces are left out.", "known_error": "It usually reads low, and it failed its check on films. For about 55 bulk oxide glasses at room temperature, it gave a median 0.8 of the measured value, and 0.65 to 1.1 for eight in ten. About a quarter of those were measured as diffusivities, which we multiplied by our own heat capacities. For 19 oxide and nitride films the median was 0.8 too, but that range was 0.5 to 1.6, and it predicted the changes between one laboratory's films no better than assuming none. In–Zn and In–Ga–Zn oxides read 0.45 to 0.75, and no oxide of Hf or Zr could be checked. Other temperatures are nearly unchecked, and the cold values can be much lower still, as Si₃N₄'s was at 100 K.", "at_300_k_w_per_m_k": 0.808, "along_x_y_and_z_at_300_k_w_per_m_k": [0.831, 0.863, 0.731], "by_temperature_w_per_m_k": {"100 K": 0.404, "150 K": 0.56, "200 K": 0.669, "250 K": 0.748, "300 K": 0.808, "400 K": 0.891, "500 K": 0.943, "600 K": 0.978}}, "dielectric_response": {"method": "Perturbation theory in r²SCAN+rVV10 by our DFT code, on a shifted 2×2×2 mesh, with the ions' part from the harmonic modes at Γ. One soft mode can dominate that part in a cell.", "known_error": "These weren't themselves checked against measurements. In 356 oxide cells both constants were a median 2% above those of a method in VASP, whose static constant erred by about 25% against measured oxides. That one was 1.6 to 1.8 times too high for five of nine films with much La or Zr, and only 0.4 to 0.6 of the four highest measured constants, those of Nb₂O₅, SrTa₂O₆, LaLuO₃ and a bismuth borate.", "electronic_dielectric_constant": 2.36, "static_dielectric_constant": 5.54, "mean_born_charges_e": {"Ca": 2.33, "N": -1.96, "O": -1.67, "Si": 3.16}}, "run_times": ["r²SCAN+rVV10 relaxation, perturbation theory with a field and Allen–Feldman sums in our DFT code (98 atoms): 401 s on 16 vCPUs (AMD EPYC)."]}